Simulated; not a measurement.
{"material": "amorphous Si₀.₉B₀.₁O₁.₉₅ on 3C-SiC", "family": "amorphous insulators on silicon, germanium and other cubic channels", "design": {"channel": "3C-SiC", "host": "Si", "guest": "B", "share": 0.1, "nitrogen": 0}, "what": "one cell of amorphous Si₀.₉B₀.₁O₁.₉₅", "formula": "B4O78Si36", "method": "Quenched from the melt with the learned potential PET-MAD, which also gave the vibrations, and relaxed with its cell in r²SCAN (our DFT code). The gap with vibrations is from one snapshot, so its difference from the gap at rest is noisy. A gap is at Γ. It passes over one filled level for every 20 anions, and up to as many empty ones that are spread over fewer than ten atoms. The optical permittivity is from r²SCAN in VASP.", "check_against_measurements": {"summary": "This method failed its check, against internal photoemission from one group on 12 channels and photoemission from seven groups on silicon. Between channels, a change in the insulator's conduction edge over the channel's valence edge was 0.68 eV off (root mean square), where 0.5 was allowed and predicting no change gives 0.70. A change of insulator was 0.69 eV off for electrons, against 0.64, and 0.87 for holes, against 0.92. Without silica, both were about twice as far off as predicting no change. Against internal photoemission, the conduction edges of insulators other than silica lay 0.5 eV too low on silicon, on average, and 0.5 eV too high on germanium. Barriers for holes were 0.7 eV too high on average, and Al₂O₃'s and HfO₂'s on silicon 0.9 to 2.3 eV too high. Nine of the alloy channels weren't compared, SiGe among them. The channel's gap, which the barrier for electrons subtracts, is unchecked, as are the density, the permittivity and the bonds.", "properties": {}}, "caveats": ["By our own rule, a cell is partly crystallised if its cations' strongest Bragg peak is over half a perfect crystal's. Glassy ones have 0.15 to 0.4 of it, and some lie between.", "The hybrid's gaps of these glasses can miss those of real films by about 2 eV either way. Silica's is 9.9 eV against a measured 8.9 (Afanas'ev and Stesmans, 2000)."], "quench_ps": 13.8, "partly_crystallised": false, "density_g_cm3": 2.228, "optical_permittivity_zz": 2.149, "gap_ev": {"r2scan": 5.853, "hse06": 7.002, "dielectric_dependent_pbe0": 10.07, "dielectric_dependent_pbe0_with_vibrations": 9.952}, "cations": {"B": {"anions_around": 3.25, "median_bond_angstrom": 1.379}, "Si": {"anions_around": 4.0, "median_bond_angstrom": 1.621}}, "largest_force_left_ev_angstrom": 0.049, "structure_from_learned_potential": {"lattice_angstrom": [[12.002, 0.0, 0.0], [0.0, 12.002, 0.0], [0.0, 0.0, 12.002]], "sites_fractional": [["Si", 0.3839, 0.0105, 0.2612], ["O", 0.1087, 0.925, 0.6334], ["Si", 0.1983, 0.555, 0.2025], ["O", 0.6501, 0.1508, 0.2404], ["O", 0.9567, 0.4123, 0.3149], ["O", 0.7071, 0.7831, 0.6173], ["O", 0.2155, 0.4407, 0.2751], ["Si", 0.7208, 0.4185, 0.0685], ["O", 0.5939, 0.4633, 0.3811], ["B", 0.6597, 0.7903, 0.2061], ["O", 0.6074, 0.5825, 0.562], ["O", 0.4434, 0.128, 0.222], ["O", 0.6956, 0.9758, 0.7321], ["O", 0.9706, 0.6247, 0.9622], ["Si", 0.4805, 0.9981, 0.9561], ["O", 0.0616, 0.2683, 0.792], ["O", 0.0602, 0.2699, 0.1586], ["O", 0.7606, 0.6427, 0.9326], ["O", 0.0474, 0.8286, 0.8109], ["O", 0.8599, 0.6071, 0.3277], ["O", 0.3216, 0.9665, 0.1483], ["O", 0.2438, 0.4, 0.7787], ["O", 0.2056, 0.5208, 0.59], ["O", 0.6377, 0.4658, 0.9733], ["O", 0.6373, 0.3648, 0.5752], ["Si", 0.0913, 0.5688, 0.9588], ["Si", 0.31, 0.3421, 0.276], ["O", 0.0109, 0.0561, 0.7662], ["Si", 0.5335, 0.7716, 0.021], ["Si", 0.0964, 0.5979, 0.5601], ["Si", 0.0958, 0.7433, 0.3483], ["O", 0.4367, 0.3838, 0.2568], ["Si", 0.6425, 0.0896, 0.7822], ["O", 0.5483, 0.0144, 0.0744], ["O", 0.0584, 0.6483, 0.6807], ["O", 0.1874, 0.2923, 0.9722], ["Si", 0.782, 0.1312, 0.2206], ["Si", 0.5921, 0.7388, 0.564], ["O", 0.3993, 0.738, 0.335], ["O", 0.7269, 0.1448, 0.8738], ["O", 0.1649, 0.6525, 0.8803], ["Si", 0.8556, 0.622, 0.0286], ["Si", 0.0907, 0.1581, 0.7223], ["O", 0.4308, 0.7548, 0.1033], ["Si", 0.6638, 0.4677, 0.493], ["O", 0.1442, 0.5387, 0.0787], ["O", 0.3054, 0.2732, 0.3926], ["O", 0.5433, 0.6628, 0.9423], ["Si", 0.6145, 0.231, 0.5569], ["O", 0.4091, 0.5185, 0.6887], ["B", 0.4911, 0.8149, 0.3508], ["O", 0.8101, 0.043, 0.3195], ["O", 0.5658, 0.7737, 0.2633], ["B", 0.2915, 0.0833, 0.6718], ["Si", 0.4287, 0.6788, 0.2161], ["Si", 0.363, 0.2422, 0.5101], ["Si", 0.9842, 0.2868, 0.2706], ["Si", 0.1263, 0.7234, 0.7723], ["Si", 0.1447, 0.3509, 0.8588], ["O", 0.7054, 0.1756, 0.4744], ["O", 0.78, 0.3082, 0.0186], ["Si", 0.2386, 0.8836, 0.6353], ["Si", 0.7901, 0.0722, 0.4507], ["Si", 0.5242, 0.5833, 0.6857], ["O", 0.9072, 0.1074, 0.5039], ["O", 0.0961, 0.0204, 0.4382], ["O", 0.3185, 0.9748, 0.6954], ["O", 0.9696, 0.7871, 0.3231], ["O", 0.6488, 0.4007, 0.1812], ["O", 0.5243, 0.579, 0.2078], ["O", 0.1194, 0.7018, 0.4761], ["O", 0.2782, 0.2672, 0.1698], ["O", 0.5468, 0.8005, 0.4603], ["O", 0.9991, 0.5277, 0.4971], ["O", 0.4674, 0.9306, 0.3268], ["O", 0.8897, 0.8948, 0.6737], ["O", 0.6517, 0.7883, 0.091], ["O", 0.1141, 0.6366, 0.2688], ["Si", 0.549, 0.4569, 0.2535], ["O", 0.7872, 0.1026, 0.0867], ["O", 0.5924, 0.2115, 0.044], ["Si", 0.555, 0.1296, 0.1475], ["Si", 0.6421, 0.5818, 0.9067], ["O", 0.3396, 0.3457, 0.5913], ["O", 0.2842, 0.042, 0.3457], ["O", 0.6182, 0.1738, 0.6792], ["O", 0.1907, 0.0983, 0.0728], ["O", 0.2223, 0.1363, 0.7452], ["O", 0.352, 0.0408, 0.9698], ["O", 0.7955, 0.4695, 0.473], ["O", 0.6158, 0.5507, 0.7767], ["O", 0.8216, 0.5055, 0.0887], ["O", 0.8618, 0.2366, 0.2438], ["O", 0.238, 0.769, 0.707], ["O", 0.318, 0.6057, 0.188], ["O", 0.0813, 0.1843, 0.59], ["Si", 0.0352, 0.1336, 0.4739], ["Si", 0.7218, 0.1886, 0.0008], ["O", 0.0695, 0.4549, 0.8926], ["O", 0.7462, 0.9649, 0.5171], ["O", 0.5284, 0.0652, 0.8488], ["O", 0.1714, 0.8503, 0.3212], ["Si", 0.8675, 0.7251, 0.2613], ["O", 0.2706, 0.8875, 0.5056], ["Si", 0.206, 0.9507, 0.4043], ["Si", 0.7614, 0.9065, 0.6368], ["Si", 0.9063, 0.504, 0.4009], ["B", 0.2866, 0.0349, 0.0641], ["O", 0.4955, 0.2229, 0.4956], ["O", 0.0437, 0.2226, 0.3734], ["O", 0.3209, 0.1295, 0.5721], ["O", 0.5046, 0.7155, 0.6655], ["Si", 0.1747, 0.232, 0.0927], ["O", 0.8807, 0.7075, 0.1286], ["O", 0.5022, 0.8682, 0.9324], ["Si", 0.294, 0.448, 0.663], ["Si", 0.0099, 0.9268, 0.7246], ["O", 0.756, 0.7995, 0.2673]]}, "structure_after_r2scan": {"lattice_angstrom": [[11.995, 0.317, -0.215], [0.317, 12.174, 0.176], [-0.215, 0.176, 11.764]], "sites_fractional": [["Si", 0.3934, 0.9954, 0.2525], ["O", 0.1059, 0.9194, 0.6312], ["Si", 0.1914, 0.554, 0.2004], ["O", 0.646, 0.1502, 0.2486], ["O", 0.9539, 0.4156, 0.3202], ["O", 0.705, 0.7902, 0.63], ["O", 0.2363, 0.4491, 0.2812], ["Si", 0.7164, 0.4242, 0.0761], ["O", 0.5824, 0.4758, 0.3845], ["B", 0.66, 0.7907, 0.1995], ["O", 0.6132, 0.5856, 0.567], ["O", 0.4407, 0.1178, 0.2235], ["O", 0.6882, 0.9775, 0.7426], ["O", 0.9636, 0.6133, 0.9575], ["Si", 0.4692, 0.0162, 0.9529], ["O", 0.0747, 0.2691, 0.7748], ["O", 0.0521, 0.2791, 0.1614], ["O", 0.7532, 0.6434, 0.9329], ["O", 0.0549, 0.8301, 0.8182], ["O", 0.8568, 0.6184, 0.331], ["O", 0.3224, 0.9656, 0.1376], ["O", 0.2564, 0.3947, 0.7824], ["O", 0.2042, 0.5164, 0.5922], ["O", 0.6226, 0.4872, 0.993], ["O", 0.6434, 0.3693, 0.5766], ["Si", 0.0869, 0.5585, 0.9541], ["Si", 0.3174, 0.3374, 0.2787], ["O", 0.0274, 0.057, 0.7686], ["Si", 0.521, 0.7851, 0.0131], ["Si", 0.094, 0.5982, 0.5636], ["Si", 0.0941, 0.738, 0.3425], ["O", 0.447, 0.3631, 0.2604], ["Si", 0.6351, 0.0936, 0.7856], ["O", 0.5491, 0.0258, 0.0678], ["O", 0.0605, 0.6534, 0.6832], ["O", 0.1799, 0.2924, 0.9716], ["Si", 0.7794, 0.1408, 0.2287], ["Si", 0.5962, 0.7401, 0.5699], ["O", 0.4102, 0.7311, 0.3258], ["O", 0.7151, 0.1464, 0.8811], ["O", 0.1636, 0.6454, 0.8897], ["Si", 0.853, 0.6153, 0.0283], ["Si", 0.1068, 0.1527, 0.7199], ["O", 0.4266, 0.7562, 0.0983], ["Si", 0.6636, 0.4737, 0.4941], ["O", 0.136, 0.5187, 0.0795], ["O", 0.3072, 0.2638, 0.3947], ["O", 0.5377, 0.6855, 0.9265], ["Si", 0.6246, 0.239, 0.5563], ["O", 0.4117, 0.517, 0.6802], ["B", 0.5087, 0.7953, 0.3372], ["O", 0.8217, 0.053, 0.3285], ["O", 0.5896, 0.7388, 0.2665], ["B", 0.3059, 0.0747, 0.6738], ["Si", 0.4119, 0.6722, 0.2043], ["Si", 0.3748, 0.2381, 0.5146], ["Si", 0.9741, 0.2916, 0.2728], ["Si", 0.129, 0.7221, 0.7784], ["Si", 0.1492, 0.35, 0.8493], ["O", 0.724, 0.186, 0.4826], ["O", 0.7636, 0.3162, 0.0124], ["Si", 0.2376, 0.8748, 0.6384], ["Si", 0.8001, 0.0739, 0.462], ["Si", 0.522, 0.5836, 0.6832], ["O", 0.9224, 0.0869, 0.5184], ["O", 0.1056, 0.0117, 0.4218], ["O", 0.3192, 0.9629, 0.6925], ["O", 0.9692, 0.7916, 0.3149], ["O", 0.6543, 0.4025, 0.1941], ["O", 0.4938, 0.5618, 0.1931], ["O", 0.1172, 0.6975, 0.4746], ["O", 0.2728, 0.2732, 0.1712], ["O", 0.5546, 0.795, 0.4555], ["O", 0.9949, 0.5314, 0.504], ["O", 0.4913, 0.9095, 0.2949], ["O", 0.8878, 0.9043, 0.6886], ["O", 0.6383, 0.805, 0.084], ["O", 0.1013, 0.6278, 0.2682], ["Si", 0.5434, 0.4509, 0.2549], ["O", 0.7834, 0.1131, 0.094], ["O", 0.5822, 0.2218, 0.0506], ["Si", 0.5509, 0.1319, 0.1506], ["Si", 0.6331, 0.5923, 0.9098], ["O", 0.3462, 0.3409, 0.5932], ["O", 0.3019, 0.0119, 0.348], ["O", 0.6208, 0.1794, 0.6794], ["O", 0.1825, 0.1062, 0.0839], ["O", 0.2396, 0.1306, 0.7476], ["O", 0.3439, 0.0707, 0.9709], ["O", 0.7931, 0.4739, 0.4696], ["O", 0.6109, 0.5474, 0.7828], ["O", 0.8224, 0.5005, 0.0921], ["O", 0.8501, 0.2497, 0.2446], ["O", 0.2411, 0.7631, 0.7175], ["O", 0.2896, 0.6307, 0.174], ["O", 0.1018, 0.1663, 0.5825], ["Si", 0.0422, 0.1182, 0.471], ["Si", 0.7103, 0.1978, 0.0051], ["O", 0.0706, 0.4563, 0.8731], ["O", 0.7434, 0.9731, 0.5251], ["O", 0.5155, 0.0778, 0.8411], ["O", 0.1752, 0.8354, 0.3127], ["Si", 0.8659, 0.7324, 0.2564], ["O", 0.2689, 0.8656, 0.5081], ["Si", 0.2128, 0.9312, 0.3967], ["Si", 0.7576, 0.9109, 0.6483], ["Si", 0.9035, 0.5096, 0.4029], ["B", 0.2806, 0.0474, 0.0632], ["O", 0.5065, 0.2307, 0.4893], ["O", 0.0321, 0.2145, 0.3741], ["O", 0.3498, 0.1241, 0.5811], ["O", 0.5025, 0.7158, 0.6636], ["Si", 0.1661, 0.2389, 0.097], ["O", 0.8777, 0.7014, 0.1249], ["O", 0.4764, 0.887, 0.9306], ["Si", 0.3009, 0.443, 0.6632], ["Si", 0.0139, 0.9304, 0.7288], ["O", 0.7596, 0.8185, 0.2504]]}, "run_times": ["r²SCAN and HSE06 on the channel's crystal in our DFT code (8 atoms): 9 s on 16 vCPUs (AMD EPYC).", "melt, quench and vibrations of the glass with PET-MAD, 6 runs (118 atoms): 2,269 to 2,342 s each on 4 vCPUs (AMD EPYC).", "r²SCAN relaxation of the glass in our DFT code, 6 runs (118 atoms): 123 to 298 s each on 16 vCPUs (AMD EPYC).", "levels of the glass in our DFT code, once with HSE06 and twice with dielectric-dependent PBE0, 6 runs (118 atoms): 240 to 403 s each on 16 vCPUs (AMD EPYC, Intel Xeon).", "melt and quench of the insulator on the channel with PET-MAD, 10 runs (253 atoms): 647 to 1,498 s each on 16 vCPUs (AMD EPYC, Intel Xeon).", "r²SCAN relaxation of the stack in our DFT code, 10 runs (253 atoms): 77 to 260 s each on 16 vCPUs (AMD EPYC, Intel Xeon)."]}